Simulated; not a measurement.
{"formula": "CoIr2", "space_group": "Cm", "property": "plasma frequency and Fermi velocity", "method": {"name": "r²SCAN", "program": "The DFT code and BoltzTraP2 26.3.1", "known_error": "In our tests on 28 metals, its plasma frequencies missed the measured ones by 13% in the median and were mostly too high, most of all in the magnets Fe and FeSn, at 1.7 and 2.6 times the measured."}, "notes": ["BoltzTraP2 interpolated the bands from 760 irreducible k-points. The sums over the Fermi surface are at 300 K, without spin–orbit coupling. The plasma frequency is Drude's, unscreened. All electrons are taken to have one mean free path λ, which isn't calculated. Correlations that make electrons heavier are left out.", "These are the figures of the magnetic order that is given, and can change much with that order.", "The remaining notes are on the crystal's structure and ground state.", "r²SCAN puts the magnetic metals Cr, Fe and Co too low in energy beside many of their compounds, so one that has been made can seem unstable, most of all where that element is among its competing phases.", "r²SCAN can give a metal moments that are too large, or that the real one lacks, and can choose the wrong order."], "structure": {"cell": {"a": 9.701, "b": 2.691, "c": 6.326, "beta": 103.87}, "sites": [["Co", "2a", 0, 0, 0], ["Co", "2a", 0.3375, 0, 0.6791], ["Ir", "2a", 0.0577, 0, 0.6238], ["Ir", "2a", 0.3924, 0, 0.284], ["Ir", "2a", 0.6686, 0, 0.3386], ["Ir", "2a", 0.7258, 0, 0.9492]], "relaxed_in": "r²SCAN", "starting_structure": "a calculated one from the Alexandria database"}, "values": {"plasma_frequency_eV": 5.27, "rms_fermi_velocity_1e5_m_per_s": 4.12, "resistivity_times_mean_free_path_1e-16_ohm_m2": 8.13, "lowest_plasma_frequency_eV": 4.35, "highest_plasma_frequency_eV": 6.47, "resistivity_times_mean_free_path_along_best_axis_1e-16_ohm_m2": 6.06, "resistivity_times_mean_free_path_along_worst_axis_1e-16_ohm_m2": 10.6, "spin_polarisation_of_current_percent": -4}, "ground_state": {"method": "r²SCAN", "program": "dft", "energy_above_hull_meV_per_atom": 17, "magnetic_order": "ferromagnetic"}, "notes_on_the_results": {"notes": ["The plasma frequency is 6.47 eV along b, 4.74 at 2° from [101] and 4.35 at 21° from c, with a root mean square of 5.27.", "The resistivity times λ is 6.06 × 10⁻¹⁶ Ω m² along b, 9.11 at 6° from a and 10.6 at 6° from the normal to the ab plane, with a harmonic mean of 8.13.", "The mean plasma frequency is 3.64 eV for the majority spin and 3.80 eV for the minority spin, which add in squares. In these sums the two spins have 0.34 and 0.49 states per eV and atom, with root-mean-square velocities of 4.43 and 3.88 × 10⁵ m/s. With one relaxation time, the current's spin polarisation is 4%, in favour of the minority spin."]}, "run_times": {"this_property": ["r²SCAN single point with band energies, 4 runs (6 atoms, 1,152 k-points, spin-polarised): from 25 s (bands at 262 k-points) to 55 s (bands at 380 k-points) on 16 vCPUs (AMD EPYC), summing to 2.5 min.", "BoltzTraP2, band interpolation and Boltzmann transport, 2 runs (6 atoms, 17 bands): 13 s (262 irreducible k-points) and 20 s (760 irreducible k-points) on 4 vCPUs (AMD EPYC).", "Together these used 43 vCPU-minutes."]}}